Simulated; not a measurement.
{"formula": "Sr2Ta2O7", "space_group": "Cmcm", "property": "dielectric response", "method": {"name": "r²SCAN perturbation theory, at 0 K", "program": "dft", "known_error": "In our tests against measurements, in r²SCAN, electronic permittivities under 5, in transition metals' compounds, were typically 10% off (4 crystals)."}, "notes": ["The indices and the reflectance, at normal incidence, hold well below the gap and above the vibrations, and the polarisability is by Clausius and Mossotti's relation. A single permittivity is a mean over directions, and the single index and the reflectance follow from the mean electronic permittivity. The principal indices are listed lowest first, and the birefringence is their spread.", "Tensors have x along a and y in the plane of a and b, and a Born tensor is that of the atom at its site's listed position, with a row for each direction of the field. An element's sites are numbered in the structure's order.", "The listed frequencies are harmonic, at Γ and transverse, with each degenerate set given once, and a negative one is imaginary. Stability away from Γ wasn't calculated.", "The values leave out spin–orbit coupling.", "The remaining notes are on the crystal's structure and ground state.", "In a wide-gap oxide of Ti, V, Nb, Ta, Mo or W, the gap in r²SCAN is typically 0 to 15% below the measured edge of absorption, by our tests."], "caution": "Some of these results are doubtful; see the notes after them.", "structure": {"cell": {"a": 3.958, "b": 27.316, "c": 5.702}, "sites": [["Sr", "4c", 0, 0.2865, 0.25], ["Sr", "4c", 0, 0.5533, 0.25], ["Ta", "4c", 0, 0.1597, 0.25], ["Ta", "4c", 0, 0.945, 0.25], ["O", "4a", 0, 0, 0], ["O", "4c", 0, 0.453, 0.25], ["O", "4c", 0, 0.6493, 0.25], ["O", "8f", 0, 0.0992, 0.008], ["O", "8f", 0, 0.2063, 0.0119]], "relaxed_in": "r²SCAN", "starting_structure": "a calculated one from the Materials Project"}, "values": {"static_permittivity": null, "electronic_permittivity": 4.12, "ionic_permittivity": null, "refractive_index": 2.03, "principal_refractive_indices": [1.978, 2.054, 2.06], "birefringence": 0.082, "reflectance_below_the_gap": 0.116, "electronic_polarisability_Å3_per_formula_unit": 18.8, "static_permittivity_tensor": null, "electronic_permittivity_tensor": [[4.24, 0, 0], [0, 3.91, 0], [0, 0, 4.22]], "born_charges_e": [{"site": "Sr1", "mean": 2.69, "tensor": [[2.57, 0, 0], [0, 2.77, 0], [0, 0, 2.73]]}, {"site": "Sr2", "mean": 2.42, "tensor": [[2.54, 0, 0], [0, 2.14, 0], [0, 0, 2.58]]}, {"site": "Ta1", "mean": 6.68, "tensor": [[7.33, 0, 0], [0, 6.58, 0], [0, 0, 6.13]]}, {"site": "Ta2", "mean": 7.09, "tensor": [[7.5, 0, 0], [0, 5.79, 0], [0, 0, 7.98]]}, {"site": "O1", "mean": -2.83, "tensor": [[-1.95, 0, 0], [0, -2.99, 1.4], [0, 1.71, -3.55]]}, {"site": "O2", "mean": -2.92, "tensor": [[-5.69, 0, 0], [0, -1.33, 0], [0, 0, -1.74]]}, {"site": "O3", "mean": -2.85, "tensor": [[-5.62, 0, 0], [0, -1.66, 0], [0, 0, -1.27]]}, {"site": "O4", "mean": -2.76, "tensor": [[-1.64, 0, 0], [0, -2.96, -1.71], [0, -1.85, -3.69]]}, {"site": "O5", "mean": -2.38, "tensor": [[-1.7, 0, 0], [0, -2.69, 1.04], [0, 1.07, -2.74]]}], "infrared_active_frequencies_cm-1": [-15, 66, 81, 98, 105, 112, 121, 125, 131, 178, 183, 200, 224, 252, 254, 278, 305, 315, 342, 364, 437, 461, 548, 568, 599, 608, 621, 681, 812, 878], "permittivity_that_each_adds": null, "other_optical_frequencies_cm-1": [58, 60, 83, 90, 101, 117, 121, 139, 142, 143, 164, 199, 209, 239, 243, 245, 279, 296, 313, 322, 333, 352, 354, 357, 359, 427, 438, 546, 575, 622, 705, 829, 870], "highest_polar_longitudinal_frequency_cm-1": 880}, "ground_state": {"method": "r²SCAN", "program": "dft", "energy_above_hull_meV_per_atom": 0, "magnetic_order": "none"}, "notes_on_the_results": {"notes": ["The static permittivity is too unsure to count as a result. A polar vibration, at 15i cm⁻¹, is too near zero to tell whether the crystal would distort, since for such a vibration a real frequency under 26 cm⁻¹ can't be told from an imaginary one. From the electrons and the real vibrations alone, the static permittivity would be 44.5 along a, 18.5 along b and 66.3 along c, with a mean of 43.1.", "The lowest optical vibration's kinetic energy is 56% O and 36% Sr, and the highest one's 99% O.", "By site, the lowest vibration's kinetic energy is 33% O4, 28% Sr1 and 14% O5.", "The structure's symmetry forbids piezoelectricity."]}, "run_times": {"this_property": ["r²SCAN DFPT Γ-point phonons, permittivity and Born charges with their ground state (22 atoms, 40 k-points, 384-point k-mesh for the field's response in a reduced basis): 7.2 min on 16 vCPUs (AMD EPYC)."]}}